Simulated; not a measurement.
{"formula": "NH4Ti(C2O4)2·2H2O", "space_group": "P6_422", "property": "effective masses", "method": {"name": "r²SCAN+U+rVV10 without spin–orbit coupling or phonons, as the bare bands' conductivity masses, averaged over each edge's carriers at 300 K", "program": "The DFT code and BoltzTraP2 26.3.1"}, "notes": ["A carrier's mass is the harmonic mean over directions.", "The distance to the next band is the least at one k-point, among the states within 0.1 eV of the edge.", "The moments are held in their order, which a real crystal may have lost at 300 K. Another order, even of nearly the same energy, can halve or double a heavy mass.", "Values are capped at 50 mₑ. A heavier mass is only rough, and the interpolation's noise can make it far too light.", "These masses can depend strongly on the U, and with the same U two codes differed by a quarter in one of our tests. Real carriers in such a crystal may hop as small polarons, which are left out.", "The remaining notes are on the crystal's structure and ground state.", "r²SCAN+U+rVV10 can choose the wrong magnetic order, or give one to a crystal that really has none.", "A U can give moments to a compound with one d electron that really has none, as it does the metal SrVO₃, and VO₂, whose ions really pair."], "caution": "Some of these results are doubtful; see the notes after them.", "structure": {"cell": {"a": 8.891, "c": 10.885}, "sites": [["N", "3a", 0, 0, 0], ["H", "12k", 0.0261, 0.105, 0.721], ["H", "12k", 0.101, 0.3639, 0.8203], ["Ti", "3c", 0.5, 0, 0], ["C", "6j", 0.211, 0.422, 0.5], ["C", "6j", 0.3091, 0.6182, 0.5], ["O", "6h", 0.2494, 0, 0.5], ["O", "12k", 0.0753, 0.3487, 0.4369], ["O", "12k", 0.2386, 0.5498, 0.2244]], "relaxed_in": "r²SCAN+U+rVV10 (U = 1.4 eV on Ti)", "starting_structure": "a measured one from the Crystallography Open Database"}, "values": {"electron_mass_mₑ": 8.7, "electron_masses_by_direction_mₑ": {"in the ab plane": 5.8, "along c": "over 50"}, "electron_density_of_states_mass_mₑ": 9.1, "effective_density_of_conduction_states_at_300_K_per_cm3": 6.9e+20, "distance_to_the_next_conduction_band_of_its_spin_eV": 0.0, "hole_mass_mₑ": 33, "hole_masses_by_direction_mₑ": {"in the ab plane": 22, "along c": "over 50"}, "hole_density_of_states_mass_mₑ": 14, "effective_density_of_valence_states_at_300_K_per_cm3": 1.4e+21, "distance_to_the_next_valence_band_of_its_spin_eV": 0.0}, "ground_state": {"method": "r²SCAN+U+rVV10", "program": "dft", "energy_above_hull_meV_per_atom": 64, "magnetic_order": "antiferromagnetic"}, "notes_on_the_results": {"notes": ["Electrons: 5.78 mₑ in the ab plane and 4700 along c, with a harmonic mean of 8.66. Their density-of-states mass, with all bands and valleys, is 9.10 mₑ. Three bands of one spin meet at the edge, to within 5 meV.", "Holes: 22.5 mₑ in the ab plane and 470 along c, with a harmonic mean of 33.0. Their density-of-states mass, with all bands and valleys, is 14.4 mₑ. At the edge's own wavevector, the next band of its spin lies 0.03 eV lower. Among the states within 0.1 eV of the edge, that vertical distance falls to zero.", "The magnetic cell is twice as large as the crystal's primitive cell. That folds the bands, so the next band can be the same one, brought from another wavevector."], "on_the_method": {"known_error": "We have no test on magnets or on bands as narrow as its electrons' and holes', whose masses depend strongly on the functional and the U, and whose real carriers often hop as small polarons."}}, "run_times": {"this_property": ["r²SCAN+U+rVV10 single point with band energies, 8 runs (144 atoms, 50 k-points, spin-polarised): from 68 s (bands at 1 k-point) to 15 min (bands at 160 k-points) on 16 vCPUs (AMD EPYC), summing to 71 min.", "BoltzTraP2, band interpolation and Boltzmann transport (144 atoms, 22 bands, 56 irreducible k-points): 3 s on 4 vCPUs (Intel Xeon).", "Together these used 19 vCPU-hours."]}}